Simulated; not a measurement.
{"formula": "Rb2KLaBr6", "space_group": "P2_1/c", "property": "spin–orbit splittings at the band edges", "method": {"name": "r²SCAN with spin–orbit coupling", "program": "dft", "known_error": "In our tests on 11 semiconductors with no atom heavier than tellurium, r²SCAN's split-off energies were typically 5% under the measured ones (in Carrier and Wei, arXiv:cond-mat/0403409), while its gaps are usually too narrow, and its spin splittings have had only one test against measurement (Sakano et al., arXiv:1205.3005)."}, "notes": ["The bands, and so the gap, were made self-consistent with spin–orbit coupling, with no atom moved.", "The crystal has an inversion, which with time reversal keeps every level twofold, so no band's spins are split.", "Coordinates of k are in the reciprocal axes of the conventional cell.", "The remaining notes are on the crystal's structure and ground state.", "The gap of a halide in r²SCAN+rVV10 is typically 25 to 35% too narrow, by our tests."], "structure": {"cell": {"a": 7.799, "b": 8.61, "c": 13.576, "beta": 122.87}, "sites": [["Rb", "4e", 0.2098, 0.0891, 0.747], ["K", "2a", 0, 0, 0], ["La", "2d", 0.5, 0, 0.5], ["Br", "4e", 0.136, 0.1767, 0.4452], ["Br", "4e", 0.2672, 0.7076, 0.4339], ["Br", "4e", 0.3869, 0.0457, 0.2582]], "relaxed_in": "r²SCAN+rVV10", "starting_structure": "a calculated one from the Alexandria database"}, "values": {"r²SCAN_gap_without_the_coupling_eV": 4.65, "r²SCAN_gap_with_the_coupling_eV": 4.49, "valence_top_at": "Γ", "conduction_bottom_at": "zone-boundary point k = (0.5, 0, 0)", "valence_spin_splitting_meV": 0, "valence_spin_splitting_coefficient_α_eV_Å": 0, "conduction_spin_splitting_meV": 0, "conduction_spin_splitting_coefficient_α_eV_Å": 0}, "ground_state": {"method": "r²SCAN+rVV10", "program": "dft", "energy_above_hull_meV_per_atom": 43, "magnetic_order": "none"}, "notes_on_the_results": {"notes": ["Without the coupling, neither edge is a threefold level that lies clear of the other bands, so no split-off energy is given."]}, "run_times": {"this_property": ["r²SCAN single point (20 atoms, 12 k-points): 18 s on 4 vCPUs (Intel Xeon).", "r²SCAN single point (20 atoms, 60 k-points): 9 s on 16 vCPUs (AMD EPYC).", "r²SCAN single point with band energies, 2 runs (20 atoms, 12 k-points): 13 s (bands at 57 k-points) and 17 s (bands at 52 k-points) on 16 vCPUs (AMD EPYC).", "r²SCAN+SOC single point with band energies (20 atoms, 12 k-points, with a search for the band edges over many further k-points): 24 s on 16 vCPUs (AMD EPYC).", "Together these used 18 vCPU-minutes."]}}